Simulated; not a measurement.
{"formula": "TiPd4Zn2Sn", "space_group": "P4/mmm", "property": "relaxed structure and formation energy", "method": {"name": "r²SCAN", "program": "dft", "known_error": "On alloys and other crystals with few anions or none in our tests, it missed measured formation enthalpies by 0.05 eV per atom and volumes by 1.5% on average. Its competing phases and elements may have used any of our builds. Put on one zero, their energies agreed within 0.13 meV per atom in nine of ten, but about one magnetic run in fifty ended in another state."}, "notes": ["The values with spin–orbit coupling rest on a further run, with no atom moved. All the others leave it out.", "The hull is built from a list of measured and predicted phases of these elements, in the same method. Most of those were relaxed by a learned potential and then loosely by DFT, which in a few left the potential's cell as it was.", "In our tests the cohesive energies of 22 transition metals missed by 0.4 eV per atom on average, and a compound carries its elements' errors in proportion.", "The states at the Fermi level are averaged over about 0.1 eV.", "A label such as Zn1 counts that element's sites, in the structure's order.", "Our list of phases has no other structure of this formula, so none was compared.", "r²SCAN puts grey tin, the reference for Sn, about 0.1 eV per atom too far below white tin, the metal (against the real difference in Mehl et al., arXiv:2010.07168). So a metal's formation energy can be about 0.1 eV too high for each Sn atom, as our fit to measured intermetallics also finds, with a wide scatter. That changes its energy above the hull only where elemental Sn is a competing phase."], "structure": {"cell": {"a": 4.409, "c": 6.314}, "sites": [["Ti", "1a", 0, 0, 0], ["Pd", "4i", 0, 0.5, 0.2415], ["Zn", "1b", 0, 0, 0.5], ["Zn", "1c", 0.5, 0.5, 0], ["Sn", "1d", 0.5, 0.5, 0.5]], "relaxed_in": "r²SCAN", "before_relaxation": {"source": "a calculated one from the Open Quantum Materials Database", "space_group": "P4/mmm", "cell": {"a": 4.446, "c": 6.385}, "sites": [["Ti", "1a", 0, 0, 0], ["Pd", "4i", 0, 0.5, 0.2403], ["Zn", "1b", 0, 0, 0.5], ["Zn", "1c", 0.5, 0.5, 0], ["Sn", "1d", 0.5, 0.5, 0.5]]}}, "values": {"formation_energy_eV_per_atom": -0.512, "energy_above_hull_meV_per_atom": 101, "cohesive_energy_eV_per_atom": 3.92, "band_gap_eV": 0.0, "states_at_fermi_level_per_eV_per_atom": 0.61, "unenhanced_sommerfeld_coefficient_mJ_per_K2_per_mol_of_atoms": 1.45, "density_g_per_cm3": 9.78, "volume_Å3_per_atom": 15.34, "magnetic_order": "none", "formation_energy_with_spin_orbit_eV_per_atom": -0.509, "band_gap_with_spin_orbit_eV": 0.0, "states_at_fermi_level_with_spin_orbit_per_eV_per_atom": 0.61, "dimensions_of_bonding": 3, "is_polar": false, "nearest_neighbours_Å": {"Pd–Zn": 2.68, "Ti–Pd": 2.68, "Pd–Sn": 2.74}, "neighbours": {"Ti": "8 Pd at 2.68 Å and 6 Zn (4 at 3.12 and 2 at 3.16 Å)", "Pd": "2 Ti at 2.68 Å, 4 Zn (2 at 2.68 and 2 at 2.74 Å), 2 Sn at 2.74 Å and 5 Pd (1 at 3.05 and 4 at 3.12 Å)", "Zn1": "8 Pd at 2.74 Å, 4 Sn at 3.12 Å and 2 Ti at 3.16 Å", "Zn2": "8 Pd at 2.68 Å, 4 Ti at 3.12 Å and 2 Sn at 3.16 Å", "Sn": "8 Pd at 2.74 Å and 6 Zn (4 at 3.12 and 2 at 3.16 Å)"}, "lowest_mixture_of_other_formulas": [{"formula": "PdZn", "space_group": "P4/mmm", "share_of_atoms": 0.5, "formation_energy_eV_per_atom": -0.596, "structure_is_from": "the Materials Project"}, {"formula": "TiPd3Sn", "space_group": "Cmcm", "share_of_atoms": 0.312, "formation_energy_eV_per_atom": -0.63, "structure_is_from": "Alexandria"}, {"formula": "TiPdSn", "space_group": "F-43m", "share_of_atoms": 0.188, "formation_energy_eV_per_atom": -0.635, "structure_is_from": "the Materials Project"}], "energy_above_that_mixture_meV_per_atom": 101}, "notes_on_the_results": {"notes": ["DFT reaches this structure both by itself and after a learned potential has taken the relaxation's first steps. No distortion of lower symmetry was looked for, except any that an order of spins or orbitals brings, so the crystal may be unstable against one.", "The formation energy is relative to ω-Ti (lower in r²SCAN than its usual form), fcc Pd (ferromagnetic in r²SCAN, unlike the real metal; the moments lower that metal by about 10 meV per Pd atom), hcp Zn and grey Sn.", "No lower state came from starting with parallel or opposed spins."]}, "run_times": {"relaxation_and_ground_state": ["The learned potential PET-MAD, first guess at the structure, which DFT may not use (8 atoms): 12 s on 4 vCPUs (AMD EPYC).", "r²SCAN single point, 10 runs: from 4 s (8 atoms, 256 k-points, light settings) to 49 s (16 atoms, 128 k-points, spin-polarised, light settings) on 4 vCPUs, summing to 2.5 min.", "r²SCAN single point (16 atoms, 128 k-points, spin-polarised, light settings): 23 s on 16 vCPUs (AMD EPYC).", "r²SCAN relaxation, 2 runs (8 atoms, 294 k-points, spin-polarised, 12 steps): 12 to 17 s each on 16 vCPUs.", "r²SCAN relaxation, 2 runs (8 atoms): 17 s (294 k-points, 2 steps) and 19 s (108 k-points, 4 steps) on 4 vCPUs (Intel Xeon).", "r²SCAN single point with band energies (8 atoms, 392 k-points, bands at 186 k-points): 21 s on 4 vCPUs (Intel Xeon).", "r²SCAN single point with density of states (8 atoms, 245 k-points, 1,960-point k-mesh for the density of states): 8 s on 4 vCPUs (AMD EPYC).", "r²SCAN+SOC single point with density of states (8 atoms, 245 k-points, 1,960-point k-mesh for the density of states): 22 s on 16 vCPUs (Intel Xeon).", "Together these used 35 vCPU-minutes."]}}